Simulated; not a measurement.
{"formula": "ZrTi2AuN", "space_group": "P4/mmm", "property": "magnetic moments under pressure", "method": {"name": "r²SCAN, from cells of slightly less and more volume with the shape and atoms relaxed, at 0 K", "program": "dft", "known_error": "In our tests of r²SCAN on three strongly magnetic metals, the net moment's fall with pressure was within 12% of the measured one in two of them, but three times too small in YFe₂, and in 29 crystals whose d ln m/d ln V was 1 or more, another meta-GGA found no magnetic order in half, and typically differed by a factor of two in the rest."}, "notes": ["The values leave out spin–orbit coupling.", "The remaining notes are on the crystal's structure and ground state.", "r²SCAN can give a metal moments that are too large, or that the real one lacks, and can choose the wrong order."], "caution": "Some of these results are doubtful; see the notes after them.", "values": {"log_moment_slope_with_log_volume": 1.52, "hydrostatic_bulk_modulus_GPa": 181}, "structure": {"cell": {"a": 4.128, "c": 4.468}, "sites": [["Zr", "1a", 0, 0, 0], ["Ti", "2e", 0, 0.5, 0.5], ["Au", "1c", 0.5, 0.5, 0], ["N", "1b", 0, 0, 0.5]], "relaxed_in": "r²SCAN", "starting_structure": "a calculated one from the Alexandria database"}, "ground_state": {"method": "r²SCAN", "program": "dft", "energy_above_hull_meV_per_atom": 26, "magnetic_order": "antiferromagnetic"}, "notes_on_the_results": {"notes": ["With 2% less and more volume (steps of 0.02 in ln V), and the shape and atoms relaxed, in the same magnetic order, the pressure changes by +3.78 and −3.46 GPa, which is a bulk modulus of 181 GPa. Each 1% of volume changes a by 0.33% and c by 0.35%.", "The integral of the spin density's size, which is 0.30 μB per atom, changes by −2.84% when squeezed and by +3.22% when stretched, so d ln m/d ln V is 1.52.", "Its elastic constants didn't settle whether the structure is mechanically stable, and these results are for it with its symmetry kept."]}, "run_times": {"this_property": ["r²SCAN relaxation in a fixed cell, 5 runs (10 atoms, 576 k-points, spin-polarised, 1 step): 19 to 32 s each on 16 vCPUs (Intel Xeon), summing to 2.1 min."]}}